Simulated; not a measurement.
{"material": "KNbO₃/Ca₀.₅Pb₀.₅Zr₀.₇₅Ti₀.₂₅O₃ on Ca₀.₅Pb₀.₅Zr₀.₇₅Ti₀.₂₅O₃(001)", "family": "junctions of perovskite oxides", "design": {"substrate": "Ca0.5Pb0.5Zr0.75Ti0.25O3", "face": "001", "first": "KNbO3", "second": "Ca0.5Pb0.5Zr0.75Ti0.25O3"}, "junction": "KNbO₃/Ca₀.₅Pb₀.₅Zr₀.₇₅Ti₀.₂₅O₃ on Ca₀.₅Pb₀.₅Zr₀.₇₅Ti₀.₂₅O₃(001)", "structure": "perovskite", "substrate": "Ca₀.₅Pb₀.₅Zr₀.₇₅Ti₀.₂₅O₃", "face": "(001)", "method": {"program": "dft", "version": "0.2.0 for most permittivities and relaxations of superlattices", "settings": "PAW at 520 eV. Each layer is relaxed in r²SCAN as a strained bulk crystal. Its band edges are those of a dielectric-dependent hybrid, which is PBE0 with its share of exact exchange set once to the inverse of the layer's electronic permittivity in r²SCAN. r²SCAN adds the shifts from a finer k-mesh and from spin–orbit coupling. The potentials at the atoms of an r²SCAN superlattice line up the two layers, whose middles are held while the interfaces relax, and the barriers are the mean of its two interfaces'."}, "check_against_measurements": {"summary": "The barrier for holes was compared with five measured junctions (Schafranek et al., 2011; Treske et al., 2015; Baniecki et al., 2017; Kim et al., 2019; Hoffmann et al., 2026), which are too few for a verdict. Two of the five are photoemission values that their authors think 0.3 and 0.4 eV too small, and two more junctions were left out since laboratories disagree. Its mean error was 0.58 eV in a value, more than the measured values' mean size of 0.34 eV, and 0.43 eV in a change between two junctions, which beats predicting no change (0.73 eV) only through one of the five. Two barriers calculated as 1.1 eV were measured as 0.16 and 0.30 eV, and one calculated as −0.54 eV as 0.15 eV. HSE06, which hadn't been chosen beforehand, did better on the same five, with 0.37 eV in a value and 0.16 eV in a change. The barrier for electrons did worse than predicting no change, with a mean error of 1.2 eV on six junctions, whose values were derived from valence offsets and gaps, or from tunnelling fits that their authors call underestimates (Kim et al., 2017 and 2019; Cho et al., 2021). Alloys and the gaps are unchecked.", "properties": {"barrier for holes": {"bar": "missed, with too few cases, an error in a change of 0.43 eV, against a bar of 0.35 and 0.73 for predicting no change, and an error in a value of 0.58 eV, against a bar of 0.17", "least_change_taken_as_resolved": "0.75 eV"}}, "failed": {"barrier for electrons": "an error in a change of 0.83 eV, against a bar of 0.13 and 0.27 for predicting no change"}}, "warnings": "An alloy is one small ordered cell, the interfaces are undoped, and the atoms don't vibrate. Whether a layer could be grown, or would relax its strain, separate or take another structure, is untested. Each bulk layer keeps a centre of inversion, so a ferroelectric is calculated unpolarised. The superlattice's free planes can polarise. In five junctions with a titanate, barring their moves in the plane changed the r²SCAN line-up by up to 0.05 eV. Relaxed in the DFT code's r²SCAN, eleven alloys' lattice constants lay from 0.1% below to 0.8% above the interpolated ones, so an alloy's strains can be out by that much. Two B cations in equal amounts are in rock-salt order, whose gap may be far from a random alloy's. The layers share an AO plane at one interface and a BO₂ plane at the other, and the barriers are the mean of the two. Those planes leave no charge even where the cations' valences differ, so any electron gas is left out.", "definitions": "The barrier for electrons is the second layer's conduction edge less the first's, and that for holes is the first's valence edge less the second's. Of the four methods, the last is the result, and the only one that the check against measurements speaks of. The substrate only sets the lattice in the plane. Strain is positive under tension, against a lattice that in an alloy is interpolated linearly between calculated ones.", "barriers_from_the_first_layer_into_the_second_eV": {"r²SCAN": {"electrons": 1.066, "holes": -0.768}, "HSE06": {"electrons": 1.306, "holes": -1.048}, "dielectric-dependent hybrid": {"electrons": 1.278, "holes": -0.901}, "that hybrid with spin–orbit coupling": {"electrons": 1.296, "holes": -0.905}}, "calculated_alignment": "staggered (type II)", "layers": [{"material": "KNbO₃", "is_an_ordered_model_of_an_alloy": false, "strains_along_the_cell_vectors_in_the_plane_percent": [0.67, 0.67], "principal_strains_in_the_plane_percent": [0.67, 0.67], "strain_along_the_growth_percent": -0.25, "mean_bonds_A": {"Nb–O": 2.005}, "mean_B_O_B_angles_degrees": {"in the plane": 180.0, "across the plane": 180.0}, "electronic_permittivity_r2scan": 5.77, "share_of_exact_exchange": 0.173, "orbitals_of_the_edges_r2scan": {"valence": {"O 2p": 1.0}, "conduction": {"Nb 4d": 1.0}}, "gap_eV": {"r²SCAN": 1.905, "HSE06": 2.781, "dielectric-dependent hybrid": 2.881, "that hybrid with spin–orbit coupling": 2.84}, "structure_before_relaxing_A": {"symbols": ["O", "O", "O", "O", "O", "O", "O", "O", "O", "O", "O", "O", "Nb", "Nb", "Nb", "Nb", "K", "K", "K", "K"], "cell": [[5.69, 0.0, 0.0], [0.0, 5.69, 0.0], [0.0, 0.0, 7.959933]], "positions": [[1.28025, 1.56475, -0.199027], [4.12525, 1.28025, 0.199027], [1.56475, 4.40975, -0.199027], [4.40975, 4.12525, 0.199027], [0.28446, 0.0, 1.989983], [2.56054, 2.845, 1.989983], [1.28025, 1.56475, 4.178993], [4.12525, 1.28025, 3.78094], [1.56475, 4.40975, 4.178993], [4.40975, 4.12525, 3.78094], [-0.28446, 0.0, 5.96995], [3.12946, 2.845, 5.96995], [0.0, 0.0, 0.0], [2.845, 2.845, 0.0], [0.0, 0.0, 3.979966], [2.845, 2.845, 3.979966], [2.845, 0.0, 1.989983], [0.0, 2.845, 1.989983], [2.845, 0.0, 5.96995], [0.0, 2.845, 5.96995]]}, "structure_after_relaxing_A": {"symbols": ["O", "O", "O", "O", "O", "O", "O", "O", "O", "O", "O", "O", "Nb", "Nb", "Nb", "Nb", "K", "K", "K", "K"], "cell": [[5.69, 0.0, 0.0], [0.0, 5.69, 0.0], [0.0, 0.0, 7.97217]], "positions": [[1.422496, 1.422507, 7.972152], [4.267496, 1.422493, 1.8e-05], [1.422504, 4.267507, 7.972152], [4.267504, 4.267493, 1.8e-05], [3.6e-05, 9e-06, 1.993043], [2.844964, 2.845009, 1.993043], [1.422496, 1.422507, 3.986103], [4.267496, 1.422493, 3.986067], [1.422504, 4.267507, 3.986103], [4.267504, 4.267493, 3.986067], [5.689964, -9e-06, 5.979128], [2.845036, 2.844991, 5.979128], [0.0, -0.0, 0.0], [2.845, 2.845, 0.0], [0.0, -0.0, 3.986085], [2.845, 2.845, 3.986085], [2.845021, 8e-06, 1.993043], [-2.1e-05, 2.845008, 1.993043], [2.844979, -8e-06, 5.979128], [2.1e-05, 2.844992, 5.979128]]}}, {"material": "Ca₀.₅Pb₀.₅Zr₀.₇₅Ti₀.₂₅O₃", "is_an_ordered_model_of_an_alloy": true, "strains_along_the_cell_vectors_in_the_plane_percent": [0.0, 0.0], "principal_strains_in_the_plane_percent": [0.0, 0.0], "strain_along_the_growth_percent": 0.12, "mean_bonds_A": {"Zr–O": 2.097, "Ti–O": 1.989}, "mean_B_O_B_angles_degrees": {"in the plane": 153.4, "across the plane": 152.9}, "electronic_permittivity_r2scan": 5.39, "share_of_exact_exchange": 0.186, "orbitals_of_the_edges_r2scan": {"valence": {"O 2p": 0.743, "Pb 6s": 0.247, "Pb 6p": 0.005}, "conduction": {"O 2p": 0.024, "Zr 4d": 0.238, "Ti 3d": 0.715, "Pb 6p": 0.015}}, "gap_eV": {"r²SCAN": 2.202, "HSE06": 3.039, "dielectric-dependent hybrid": 3.257, "that hybrid with spin–orbit coupling": 3.231}, "structure_before_relaxing_A": {"symbols": ["O", "O", "O", "O", "O", "O", "O", "O", "O", "O", "O", "O", "Zr", "Zr", "Zr", "Ti", "Ca", "Pb", "Ca", "Pb"], "cell": [[5.69, 0.0, 0.0], [0.0, 5.69, 0.0], [0.0, 0.0, 8.046]], "positions": [[1.28025, 1.56475, -0.201172], [4.12525, 1.28025, 0.201172], [1.56475, 4.40975, -0.201172], [4.40975, 4.12525, 0.201172], [0.284469, 0.0, 2.0115], [2.560531, 2.845, 2.0115], [1.28025, 1.56475, 4.224172], [4.12525, 1.28025, 3.821828], [1.56475, 4.40975, 4.224172], [4.40975, 4.12525, 3.821828], [-0.284469, 0.0, 6.0345], [3.129469, 2.845, 6.0345], [0.0, 0.0, 0.0], [2.845, 2.845, 0.0], [0.0, 0.0, 4.023], [2.845, 2.845, 4.023], [2.845, 0.0, 2.0115], [0.0, 2.845, 2.0115], [2.845, 0.0, 6.0345], [0.0, 2.845, 6.0345]]}, "structure_after_relaxing_A": {"symbols": ["O", "O", "O", "O", "O", "O", "O", "O", "O", "O", "O", "O", "Zr", "Zr", "Zr", "Ti", "Ca", "Pb", "Ca", "Pb"], "cell": [[5.69, 0.0, 0.0], [0.0, 5.69, 0.0], [0.052894, 0.062358, 8.055256]], "positions": [[1.220039, 1.740755, 7.723287], [3.965121, 1.12686, 0.420488], [1.777773, 4.625498, 7.634768], [4.522855, 4.011603, 0.331969], [0.552619, -0.003913, 2.020991], [2.47541, 3.059653, 2.09181], [1.364191, 1.630045, 4.33375], [4.037722, 1.287735, 3.675206], [1.705172, 4.464623, 4.38005], [4.378703, 4.122313, 3.721506], [5.190275, 0.066271, 6.034265], [3.267484, 2.692705, 5.963446], [0.0, 0.0, -0.0], [2.845, 2.845, -0.0], [0.026447, 0.031179, 4.027628], [2.871447, 2.876179, 4.027628], [2.891454, -0.206508, 2.106587], [-0.048468, 2.756934, 2.0682], [2.85144, 0.268866, 5.948669], [0.101362, 2.995424, 5.987057]]}}], "superlattice": {"thicknesses_A": {"Ca₀.₅Pb₀.₅Zr₀.₇₅Ti₀.₂₅O₃": 22.2, "KNbO₃": 25.9}, "atoms_held": [1, 3, 6, 8, 11, 14, 17, 20, 23, 26, 29, 31, 34, 36, 39, 42, 45, 48, 51, 53, 56, 59, 63, 66, 70, 73, 76, 79, 82, 85, 89, 92, 95, 98, 102, 105, 108, 111, 115, 118], "structure_before_relaxing_A": {"symbols": ["O", "O", "O", "O", "O", "O", "O", "O", "O", "O", "O", "O", "O", "O", "O", "O", "O", "O", "O", "O", "O", "O", "O", "O", "O", "O", "O", "O", "O", "O", "O", "O", "O", "Zr", "Zr", "Zr", "Zr", "Zr", "Zr", "Zr", "Zr", "Ti", "Ti", "Ti", "Ca", "Ca", "Ca", "Pb", "Pb", "Pb", "Ca", "Ca", "Pb", "Pb", "Pb", "O", "O", "O", "O", "O", "O", "O", "O", "O", "O", "O", "O", "O", "O", "O", "O", "O", "O", "O", "O", "O", "O", "O", "O", "O", "O", "O", "O", "O", "O", "O", "O", "O", "O", "O", "O", "O", "O", "O", "Nb", "Nb", "Nb", "Nb", "Nb", "Nb", "Nb", "Nb", "Nb", "Nb", "Nb", "Nb", "Nb", "K", "K", "K", "K", "K", "K", "K", "K", "K", "K", "K", "K", "K"], "cell": [[5.69, 0.0, 0.0], [0.0, 5.69, 0.0], [0.145458, 0.171484, 48.061506]], "positions": [[1.312604, 1.849882, 47.729537], [1.220039, 1.740755, 7.723287], [1.272933, 1.803113, 15.778543], [4.018015, 1.189218, 8.475744], [4.070909, 1.251576, 16.531], [1.870338, 4.734625, 47.641018], [1.777773, 4.625498, 7.634768], [1.830667, 4.687856, 15.690024], [4.575749, 4.073961, 8.387225], [4.628643, 4.136319, 16.442481], [0.552619, 5.686087, 2.020991], [0.605513, 0.058445, 10.076247], [0.658407, 0.120803, 18.131503], [2.47541, 3.059653, 2.09181], [2.528304, 3.122011, 10.147066], [2.581198, 3.184369, 18.202322], [1.364191, 1.630045, 4.33375], [1.417085, 1.692403, 12.389006], [1.469979, 1.754761, 20.444262], [4.037722, 1.287735, 3.675206], [4.090616, 1.350093, 11.730462], [4.14351, 1.412451, 19.785718], [1.705172, 4.464623, 4.38005], [1.758066, 4.526981, 12.435306], [1.81096, 4.589339, 20.490562], [4.378703, 4.122313, 3.721506], [4.431597, 4.184671, 11.776762], [4.484491, 4.247029, 19.832018], [5.190275, 0.066271, 6.034265], [5.243169, 0.128629, 14.089521], [3.267484, 2.692705, 5.963446], [3.320378, 2.755063, 14.018702], [3.373272, 2.817421, 22.073958], [0.0, 0.0, -0.0], [0.052894, 0.062358, 8.055256], [0.105788, 0.124716, 16.110512], [2.897894, 2.907358, 8.055256], [2.950788, 2.969716, 16.110512], [0.026447, 0.031179, 4.027628], [0.079341, 0.093537, 12.082884], [0.132235, 0.155895, 20.13814], [2.871447, 2.876179, 4.027628], [2.924341, 2.938537, 12.082884], [2.977235, 3.000895, 20.13814], [2.891454, 5.483492, 2.106587], [2.944348, 5.54585, 10.161843], [2.997242, 5.608208, 18.217099], [5.641532, 2.756934, 2.0682], [5.694426, 2.819292, 10.123456], [0.05732, 2.88165, 18.178712], [2.85144, 0.268866, 5.948669], [2.904334, 0.331224, 14.003925], [0.101362, 2.995424, 5.987057], [0.154256, 3.057782, 14.042313], [0.20715, 3.12014, 22.097569], [1.567954, 1.593992, 24.144978], [1.567954, 1.593992, 32.117148], [1.567954, 1.593992, 40.089318], [4.412954, 1.593977, 24.145014], [4.412955, 1.593977, 32.117184], [4.412955, 1.593977, 40.089354], [4.267496, 1.422493, 1.8e-05], [1.567963, 4.438992, 24.144978], [1.567963, 4.438992, 32.117148], [1.567963, 4.438991, 40.089318], [4.412962, 4.438978, 24.145014], [4.412962, 4.438978, 32.117184], [4.412962, 4.438978, 40.089354], [4.267504, 4.267493, 1.8e-05], [0.145495, 0.171494, 26.138039], [0.145495, 0.171494, 34.110209], [0.145495, 0.171494, 42.082379], [2.990422, 3.016493, 26.138039], [2.990422, 3.016493, 34.110209], [2.990423, 3.016493, 42.082379], [1.567954, 1.593992, 28.131099], [1.567954, 1.593992, 36.103269], [1.567954, 1.593992, 44.075439], [4.412955, 1.593978, 28.131063], [4.412955, 1.593977, 36.103233], [4.412955, 1.593978, 44.075403], [1.567963, 4.438992, 28.131099], [1.567963, 4.438992, 36.103269], [1.567962, 4.438991, 44.075439], [4.412962, 4.438978, 28.131063], [4.412962, 4.438978, 36.103233], [4.412962, 4.438978, 44.075403], [0.145422, 0.171475, 22.151954], [0.145422, 0.171475, 30.124124], [0.145422, 0.171475, 38.096294], [0.145422, 0.171475, 46.068464], [2.990494, 3.016476, 30.124124], [2.990494, 3.016476, 38.096294], [2.990494, 3.016475, 46.068464], [0.145459, 0.171485, 24.144996], [0.145459, 0.171485, 32.117166], [0.145459, 0.171485, 40.089336], [2.990459, 3.016485, 24.144996], [2.990458, 3.016484, 32.117166], [2.990459, 3.016485, 40.089336], [2.845, 2.845, -0.0], [0.145459, 0.171485, 28.131081], [0.145459, 0.171485, 36.103251], [0.145459, 0.171485, 44.075421], [2.990458, 3.016485, 28.131081], [2.990458, 3.016485, 36.103251], [2.990459, 3.016484, 44.075421], [2.99048, 0.171493, 26.138039], [2.99048, 0.171493, 34.110209], [2.99048, 0.171493, 42.082379], [0.145437, 3.016492, 26.138039], [0.145437, 3.016492, 34.110209], [0.145437, 3.016492, 42.082379], [2.990438, 0.171477, 22.151954], [2.990438, 0.171477, 30.124124], [2.990438, 0.171477, 38.096294], [2.990438, 0.171477, 46.068464], [0.14548, 3.016476, 30.124124], [0.14548, 3.016476, 38.096294], [0.14548, 3.016476, 46.068464]]}, "structure_after_relaxing_A": {"symbols": ["O", "O", "O", "O", "O", "O", "O", "O", "O", "O", "O", "O", "O", "O", "O", "O", "O", "O", "O", "O", "O", "O", "O", "O", "O", "O", "O", "O", "O", "O", "O", "O", "O", "Zr", "Zr", "Zr", "Zr", "Zr", "Zr", "Zr", "Zr", "Ti", "Ti", "Ti", "Ca", "Ca", "Ca", "Pb", "Pb", "Pb", "Ca", "Ca", "Pb", "Pb", "Pb", "O", "O", "O", "O", "O", "O", "O", "O", "O", "O", "O", "O", "O", "O", "O", "O", "O", "O", "O", "O", "O", "O", "O", "O", "O", "O", "O", "O", "O", "O", "O", "O", "O", "O", "O", "O", "O", "O", "O", "Nb", "Nb", "Nb", "Nb", "Nb", "Nb", "Nb", "Nb", "Nb", "Nb", "Nb", "Nb", "Nb", "K", "K", "K", "K", "K", "K", "K", "K", "K", "K", "K", "K", "K"], "cell": [[5.69, 0.0, 0.0], [0.0, 5.69, 0.0], [0.145458, 0.171484, 48.061506]], "positions": [[1.429301, 1.834509, 48.010783], [1.220039, 1.740755, 7.723287], [1.274576, 1.804779, 15.835553], [4.018015, 1.189218, 8.475744], [4.021752, 1.210957, 16.535733], [1.787194, 4.591016, 48.035914], [1.777773, 4.625498, 7.634768], [1.828785, 4.691021, 15.678089], [4.575749, 4.073961, 8.387225], [4.708185, 4.063062, 16.312104], [0.462068, 5.779165, 2.049036], [0.605513, 0.058445, 10.076247], [0.565914, -0.03962, 18.136029], [2.525287, 2.987984, 2.077054], [2.528304, 3.122011, 10.147066], [2.673248, 3.24184, 18.175799], [1.307661, 1.651857, 4.324562], [1.417085, 1.692403, 12.389006], [1.589277, 1.624105, 20.187886], [3.988046, 1.266052, 3.684921], [4.090616, 1.350093, 11.730462], [4.251397, 1.547758, 19.857181], [1.67588, 4.470317, 4.336135], [1.758066, 4.526981, 12.435306], [1.551496, 4.335837, 20.371228], [4.343154, 4.115694, 3.753222], [4.431597, 4.184671, 11.776762], [4.34849, 4.365973, 19.954548], [5.17575, 0.10612, 6.046282], [5.243169, 0.128629, 14.089521], [3.240298, 2.679274, 5.95755], [3.320378, 2.755063, 14.018702], [3.072166, 2.971283, 22.193929], [0.020941, -0.02909, 0.021518], [0.052894, 0.062358, 8.055256], [0.069528, 0.15802, 16.104024], [2.897894, 2.907358, 8.055256], [2.964755, 3.006835, 16.072913], [0.01405, -0.000937, 4.052303], [0.079341, 0.093537, 12.082884], [0.116351, 0.232256, 20.14329], [2.908251, 2.832908, 4.027538], [2.924341, 2.938537, 12.082884], [2.946431, 3.023692, 20.050635], [2.845399, 5.428702, 2.062443], [2.944348, 5.54585, 10.161843], [2.924074, 5.780614, 18.305607], [5.706792, 2.714951, 2.048855], [5.694426, 2.819292, 10.123456], [0.107421, 3.086403, 18.210289], [2.844409, 0.24841, 5.931405], [2.904334, 0.331224, 14.003925], [0.117088, 2.964478, 5.983443], [0.154256, 3.057782, 14.042313], [0.293931, 3.24808, 22.081675], [1.555676, 1.535996, 24.124452], [1.567954, 1.593992, 32.117148], [1.614337, 1.605611, 40.084562], [4.410952, 1.546931, 24.216468], [4.412955, 1.593977, 32.117184], [4.455847, 1.594204, 40.092899], [4.054564, 1.311317, 0.364007], [1.533715, 4.343992, 24.086971], [1.567963, 4.438992, 32.117148], [1.614285, 4.435876, 40.082898], [4.397378, 4.393136, 24.216681], [4.412962, 4.438978, 32.117184], [4.455895, 4.447043, 40.092676], [4.342099, 4.140836, 0.306195], [0.195763, 0.123464, 26.151418], [0.145495, 0.171494, 34.110209], [0.171989, 0.17789, 42.069943], [2.97491, 2.990176, 26.163897], [2.990422, 3.016493, 34.110209], [2.985318, 3.026156, 42.086911], [1.593494, 1.586863, 28.154183], [1.567954, 1.593992, 36.103269], [1.558778, 1.602871, 44.097935], [4.450807, 1.570064, 28.128222], [4.412955, 1.593977, 36.103233], [4.396096, 1.619714, 44.031738], [1.597779, 4.421172, 28.157044], [1.567963, 4.438992, 36.103269], [1.556371, 4.45403, 44.104085], [4.44462, 4.440429, 28.139985], [4.412962, 4.438978, 36.103233], [4.390206, 4.440765, 44.039183], [0.029934, 0.02521, 22.233737], [0.157184, 0.164054, 30.129589], [0.145422, 0.171475, 38.096294], [0.047634, 0.191267, 46.006715], [3.012924, 3.005926, 30.137133], [2.990494, 3.016476, 38.096294], [3.11111, 3.009214, 46.115499], [0.139924, 0.302527, 24.20604], [0.145459, 0.171485, 32.117166], [0.014504, 0.174768, 40.094817], [3.0275, 3.118103, 24.10333], [2.990458, 3.016484, 32.117166], [2.860409, 3.019957, 40.079227], [2.815481, 2.814867, 0.019514], [0.003381, 0.16275, 28.164813], [0.145459, 0.171485, 36.103251], [0.302089, 0.187103, 44.0826], [2.840645, 3.008221, 28.117657], [2.990458, 3.016485, 36.103251], [3.15203, 3.028427, 44.052915], [2.950583, 0.179264, 26.163782], [2.99048, 0.171493, 34.110209], [3.000716, 0.179124, 42.074986], [0.11393, 3.040532, 26.169291], [0.145437, 3.016492, 34.110209], [0.162893, 3.025534, 42.075214], [2.98469, 0.218423, 22.128376], [2.955525, 0.166456, 30.145987], [2.990438, 0.171477, 38.096294], [3.038364, 0.18607, 46.051745], [0.111253, 3.011018, 30.145266], [0.14548, 3.016476, 38.096294], [0.194985, 3.051952, 46.029913]]}}, "run_times": ["r²SCAN relaxation of a strained layer in the DFT code, 4 runs (20 atoms): 40 to 185 s each on 16 vCPUs (AMD EPYC, Intel Xeon).", "r²SCAN bands and permittivity of a strained layer in the DFT code, 2 runs (20 atoms): 68 to 293 s each on 16 vCPUs (Intel Xeon).", "r²SCAN, HSE06, dielectric-dependent hybrid and spin–orbit levels of a strained layer in the DFT code, 2 runs (20 atoms): 140 to 395 s each on 16 vCPUs (Intel Xeon).", "r²SCAN relaxation of the superlattice (120 atoms): 326 s on 16 vCPUs (AMD EPYC)."]}